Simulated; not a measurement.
{"formula": "AlVWO6", "space_group": "P-31c", "property": "orbital make-up of the electronic states", "method": {"name": "r²SCAN+U (U = 1 eV on V and 3 eV on W), with Löwdin's projections of the states", "program": "our DFT code", "known_error": "In our tests on eleven compounds of Cr to Ni, VASP's U, which acts on other orbitals than our DFT code's, gave the d states 1 to 9 points more of the valence edge, in one made the lowest empty state another band's, and moved the d states' centre up by up to 0.4 eV and the anion's p down by up to 0.6 in the five where those were compared, while another choice of orbitals often changes a share by 10 to 60% of itself."}, "notes": ["Our DFT code projects the states on free atoms' orbitals, made orthogonal by Löwdin's method, and our own script averages over energy, so counts and shares are approximate.", "A shell's centre is the mean energy of the middle 80% of its filled states, over all its element's atoms, and its marks are the means around their 10% and 90% points. Its count includes its share of the bonds, so a formally empty shell has one too.", "What a shell has below the lowest energy that is counted, as in the 2s bands of N, O and F, is left out, so its count can be short.", "Energies are from the valence-band top, and states are counted down to −12 eV. A shell may have gaps between its marks, so its centre is a mean and needn't be a level. Weight in a distant band can pull a mark far out, and the centre too.", "The U lowers the filled states of the shell that it acts on and raises the empty ones, so these figures depend on its size.", "The shares of the highest filled and the lowest empty state are means over any states that are degenerate with them. Those within 0.3 eV can differ, since a flatter band nearby can outweigh that state.", "The rest of the states lies in shells that aren't named, such as most elements' outer s, or in no orbital, as between the atoms. Most metals' empty p shells aren't projected on, so their neighbours' counts and shares take in part of that weight.", "These states are calculated without spin–orbit coupling, which would split W 5d.", "The remaining notes are on the crystal's structure and ground state.", "In our tests on oxides, the gap in r²SCAN with a U missed measured ones by 0.5 eV on average, and was about as often too wide as too narrow.", "r²SCAN+U can choose the wrong magnetic order, or give one to a crystal that really has none."], "caution": "The crystal's structure or ground state is in some doubt; see the notes after the results.", "structure": {"cell": {"a": 4.907, "c": 8.76}, "sites": [["Al", "2c", "1/3", "2/3", 0.25], ["V", "2b", 0, 0, 0], ["W", "2d", "2/3", "1/3", 0.25], ["O", "12i", 0.0028, 0.3464, 0.1327]], "relaxed_in": "r²SCAN+U (U = 1 eV on V and 3 eV on W)", "starting_structure": "a calculated one from the Alexandria database"}, "values": {"filled_shells": {"Al 3p": {"electrons_per_atom": 0.6, "centre_eV": -5.43, "lower_mark_eV": -6.9, "upper_mark_eV": -3.0}, "V 3d": {"electrons_per_atom": 3.0, "centre_eV": -1.91, "lower_mark_eV": -5.9, "upper_mark_eV": -0.1}, "W 5d": {"electrons_per_atom": 2.9, "centre_eV": -5.72, "lower_mark_eV": -7.2, "upper_mark_eV": -2.8}, "O 2p": {"electrons_per_atom": 5.0, "centre_eV": -3.93, "lower_mark_eV": -6.6, "upper_mark_eV": -1.9}}, "shares_within_0.3_eV_of_the_valence_band_top_percent": {"V 3d": 74, "O 2p": 21, "W 5d": 3, "the rest": 2}, "shares_within_0.3_eV_of_the_conduction_band_bottom_percent": {"V 3d": 66, "W 5d": 23, "O 2p": 9, "the rest": 1}, "shares_of_the_highest_filled_state_percent": {"V 3d": 67, "O 2p": 31, "W 5d": 1, "the rest": 1}, "shares_of_the_lowest_empty_state_percent": {"V 3d": 64, "W 5d": 31, "O 2p": 4, "the rest": 2}}, "ground_state": {"method": "r²SCAN+U", "program": "our DFT code", "energy_above_hull_meV_per_atom": 84, "magnetic_order": "antiferromagnetic"}, "notes_on_the_results": {"notes": ["The remaining notes are on the crystal's structure and ground state.", "The electrons with a U may settle in several states, and this is the lowest that a search found in this cell."]}, "run_times": {"this_property": ["Our DFT code, r²SCAN+U single point with density of states (18 atoms, 108 k-points, 1,183-point k-mesh for the density of states, spin-polarised): 42 s on 16 vCPUs (AMD EPYC)."]}}